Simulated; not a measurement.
{"formula": "Ga(SeH)Se", "space_group": "Pna2_1", "property": "spin–orbit splittings at the band edges", "method": {"name": "r²SCAN with spin–orbit coupling", "program": "dft", "known_error": "In our tests on 11 semiconductors with no atom heavier than tellurium, r²SCAN's split-off energies were typically 5% under the measured ones (in Carrier and Wei, arXiv:cond-mat/0403409), while its gaps are usually too narrow, and its spin splittings have had only one test against measurement (Sakano et al., arXiv:1205.3005)."}, "notes": ["The bands, and so the gap, were made self-consistent with spin–orbit coupling, with no atom moved.", "The remaining notes are on the crystal's structure and ground state.", "The gap in r²SCAN is typically 20 to 30% too narrow, by our tests."], "structure": {"cell": {"a": 6.831, "b": 8.346, "c": 6.346}, "sites": [["Ga", "4a", 0.0586, 0.1125, 0], ["H", "4a", 0.1288, 0.6844, 0.1639], ["Se", "4a", 0.0761, 0.1267, 0.3713], ["Se", "4a", 0.0901, 0.6306, 0.382]], "relaxed_in": "r²SCAN", "starting_structure": "a calculated one from the Alexandria database"}, "values": {"r²SCAN_gap_without_the_coupling_eV": 2.29, "r²SCAN_gap_with_the_coupling_eV": 2.25, "valence_top_at": "Γ", "conduction_bottom_at": "Γ", "valence_spin_splitting_meV": 0, "valence_spin_splitting_coefficient_α_eV_Å": 0.05, "conduction_spin_splitting_meV": 0, "conduction_spin_splitting_coefficient_α_eV_Å": 0.13}, "ground_state": {"method": "r²SCAN", "program": "dft", "energy_above_hull_meV_per_atom": 13, "magnetic_order": "none"}, "notes_on_the_results": {"notes": ["Without the coupling, neither edge is a threefold level that lies clear of the other bands, so no split-off energy is given.", "Spins at the valence edge: the band's two branches lie within 1 meV of each other. Near Γ they part by 2αk, with a linear coefficient α of 0.05 eV Å along [1 0 0] and next to nothing across it. The spins keep mostly to one axis, along [0 1 0]. Their component along it makes up 92% of their squared length, with each direction of k weighted by its splitting squared. Rashba's pattern makes up 77% of the spins' squared length, with the same weights.", "Spins at the conduction edge: the band's two branches lie within 1 meV of each other. Near Γ they part by 2αk, with a linear coefficient α of 0.13 eV Å across [0 0 1] and next to nothing along it. The spins circle round the point at right angles to k, in Rashba's pattern. Their component along any one axis makes up at most 50% of their squared length, with each direction of k weighted by its splitting squared. Rashba's pattern makes up 100% of the spins' squared length, with the same weights."]}, "run_times": {"this_property": ["r²SCAN+SOC single point with band energies (16 atoms, 36 k-points, with a search for the band edges over many further k-points): 4.0 min on 16 vCPUs (Intel Xeon)."]}}